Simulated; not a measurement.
{"subject": "A step of wet etching: the Ge–O bond of Ge(OH)₃–OGe(OH)₃, attacked in water by HCl, with 3 further water molecules", "context": "The cluster is a free molecule that stands for one site of GeO₂, with no lattice to hold it. The etchant is met in hydrochloric acid and the SC-2 clean. Clusters and etchants are crossed systematically, so this needn't be a workable etch, and one step's rate isn't a film's etch rate.", "cluster_smiles": "[OH][Ge]([OH])([OH])[O:2][Ge:1]([OH])([OH])[OH]", "etchant_smiles": "[ClH:3]", "numbered_atoms": "1 is the centre, 2 leaves it, and 3 or an atom like it attacks. Protons on N, O, S and halogens are free to move, so the names are of the starting forms.", "total_charge": 0, "method": {"search": "A learned potential (OrbMol-v2), with a correction for the solvent that we fitted to DFT, searched at random for the complexes, intermediates and saddles, with protons passing directly or by way of the other molecules. It kept only paths on which the named etchant breaks the named bond, though a water may bind the centre too, and which leave the cluster's other bonds whole. So an attack by another of the molecules, on another bond or on a capping group may be faster. Most of that search ran on a quicker network that we taught to copy the potential, which then refined the lowest. All structures are closed shells, so no path by way of radicals, or of the solid's own electrons and holes, was searched.", "structures_and_vibrations": "B3LYP-D4 in PySCF, in a C-PCM continuum of water with SMD's radii (but at least 2 Å for metals), then converged the lowest candidates, followed each saddle downhill to both its ends by relaxations in short steps, and gave the vibrations, by differences of its forces. Its basis is def2-SVP on H to F, and def2-TZVP on heavier atoms without the main groups' f functions, with diffuse functions on N, chalcogens and halogens. Every structure, vibration and energy here is from DFT or beyond. ", "energies": "Final energies are single points by PySCF, in the def2-TZVPD basis with density fitting, in SMD's continuum of water at 25 °C, with SMD18's radii for Br and I and at least 2 Å for each metal. Elements past Kr have def2's scalar-relativistic core potentials, and there is no other relativity, no spin–orbit coupling and no counterpoise correction. The second continuum is C-PCM, with 1.2 times the van der Waals radii (1.32 Å for H, and at least 2.4 Å for metals) and no surface tensions. The values in a vacuum are on the same structures. There most ions with two or more negative charges don't bind their last electrons, which only the basis holds in. CCSD(T) is a composite estimate of its basis limit in a vacuum, with ωB97M-V's solvation energy added: Hartree–Fock in quadruple zeta, MP2's correlation extrapolated from triple and quadruple zeta (both by PySCF), and Psi4's DLPNO-CCSD(T) less its local MP2 in triple zeta, with its normal cut-offs, but for a tight one on pairs and looser ones on triples. The bases are jun-cc-pV(n+d)Z for H, B to F and Al to Cl, cc-pwCVnZ for the d block, and aug-cc-pwCVnZ less its highest diffuse shell for the heavier p block, with core potentials from Cu on. The d block's outer cores and the heavier p block's d shells are correlated, and other cores are frozen. On 14 small reactions of ours, the local approximation was 0.014 eV (0.6% of their mean size) from canonical CCSD(T) on average, and at most 0.04 eV (3%), and bound every complex a little too weakly.", "charges_and_bond_orders": "Charges, Wiberg's bond orders (both in intrinsic atomic orbitals) and frontier levels are ωB97M-V's in SMD. Atoms are numbered by their lines in that point's own structure, and angles are in degrees.", "free_energies": "A free energy adds to each method's energy the zero-point and thermal terms of a rigid rotor and harmonic oscillator, with Grimme's free-rotor entropy for soft modes, at 1 mol/L. Each state is the lowest arrangement that was found for it, with no symmetry number or entropy of conformers, so values are for one bond. Changes of conformer and of hydrogen bonds, the moves of protons away from an intermediate's centre or within the reactants' and products' complexes, and a metal's uptake of water are all taken to be fast.", "barriers_and_rates": "The barrier is the largest rise in free energy along the path, from the separate reactants, their complex, or any intermediate that is reached before that rise's top. B3LYP-D4, with estimated thermal terms, judges which minima off the path are so reached. But where such a minimum seemed deep enough to raise the barrier, and its way in lay within about 30 kJ/mol of that top, ωB97M-V at 25 °C settles it for all methods. Every method's barrier is along the path that is lowest by ωB97M-V, which needn't be its own lowest. Rates are Eyring's, with no tunnelling or recrossing. The continuum is that of pure water at 25 °C at every temperature, which is a rough stand-in for a hot or concentrated bath, and its own entropy is counted in the energy. Bringing molecules together costs a gas's entropy here, so a barrier from the separate reactants probably grows too fast with temperature, by roughly 15 kJ/mol in 100 K, and these rates give no reliable activation energy."}, "known_errors": "These calculations missed their check against measurements, in every method. On 31 measured rates of molecules in water, ωB97M-V's barriers are 13 kJ/mol (17%) off on average, which is over a hundredfold in rate. It orders 49 of 53 clearly different pairs of molecules' rates rightly, but its differences are about as far off as the measured ones are large. Against 19 etch rates of Si, Ge and their compounds, each taken as one site's barrier, it's 27 kJ/mol (30%) off, and orders only 16 of 21 clear pairs rightly, so it doesn't predict selectivities. Its 22 activation energies are 30 kJ/mol (51%) too low on average. No molecule tested an oxidation, fluoride's attack on Si, or any bond of Si or Ge but Si–O, and nothing tested HfO₂, ZrO₂, a low-k film or any III–V compound but AlN. In our own tests, three new searches in place of the one, with an earlier and less thorough way of following them up, moved 102 barriers by 4 kJ/mol (6%) on average, 13 of them by over 10, and by at most 26. Converging and vibrating the structures again in a triple-zeta basis on every atom moved 21 smaller cases' barriers by 1.2 kJ/mol (1.4%) on average, and by at most 4. The forces leave out the grid's response. Adding it, on a finer grid, moved 34 structures' free energies by 0.3 kJ/mol on average (0.4% of a typical barrier), and by at most 3.", "separate_reactants": {"about": "The zero of every level is the cluster alone at 1 mol/L, and the etchant together with its waters at 1 mol/L, each in the continuum. That leaves out the coming together of Cl⁻ and H₃O⁺ from a dilute bath, whose free energy is +22 kJ/mol by ωB97M-V at 1 mol/L, from three waters round each.", "cluster": {"centre": "Ge6", "centre's_charge": 1.8, "centre's_neighbours": [{"atoms": "Ge6–O5", "group": "O(Ge), which leaves", "length_ang": 1.78, "bond_order": 0.73, "charge": -0.94, "hydrogen_bonds_accepted": 0}, {"atoms": "Ge6–O7", "group": "OH", "length_ang": 1.769, "bond_order": 0.79, "charge": -0.87, "hydrogen_bonds_accepted": 0, "angle_from_the_leaving_atom": 110}, {"atoms": "Ge6–O8", "group": "OH", "length_ang": 1.774, "bond_order": 0.78, "charge": -0.88, "hydrogen_bonds_accepted": 0, "angle_from_the_leaving_atom": 110}, {"atoms": "Ge6–O9", "group": "OH", "length_ang": 1.768, "bond_order": 0.79, "charge": -0.87, "hydrogen_bonds_accepted": 0, "angle_from_the_leaving_atom": 111}], "highest_filled_eV": -11.494, "lowest_empty_eV": 0.254}, "etchant_with_its_waters": {"molecules": "Cl⁻ + H₃O⁺ + 2 H₂O", "highest_filled_eV": -9.665}}, "mechanism": "associative: the centre takes a new group, and the bond breaks afterwards", "lowest_path_found": [{"point": "the reactants' complex", "molecules": "Ge₂H₆O₇ + Cl⁻ + H₃O⁺ + 2 H₂O", "free_energy_at_25_C_kJ_per_mol": {"ωB97M-V": 5.0, "PBE0-D3(BJ)": -0.5, "r²SCAN-D4": -0.2, "LC-ωPBE-D3(BJ)": 7.6, "ωB97M-V in C-PCM": 13.1}, "energy_without_thermal_terms_by_ωB97M-V_kJ_per_mol": -70.8, "centre": "Ge6", "centre's_charge": 1.8, "centre's_neighbours": [{"atoms": "Ge6–O5", "group": "O(Ge), which leaves", "length_ang": 1.765, "bond_order": 0.76, "charge": -0.94, "hydrogen_bonds_accepted": 0}, {"atoms": "Ge6–O7", "group": "OH", "length_ang": 1.767, "bond_order": 0.8, "charge": -0.86, "hydrogen_bonds_accepted": 0, "angle_from_the_leaving_atom": 103}, {"atoms": "Ge6–O8", "group": "OH", "length_ang": 1.791, "bond_order": 0.72, "charge": -0.83, "hydrogen_bonds_accepted": 1, "angle_from_the_leaving_atom": 111}, {"atoms": "Ge6–O9", "group": "OH", "length_ang": 1.763, "bond_order": 0.8, "charge": -0.88, "hydrogen_bonds_accepted": 0, "angle_from_the_leaving_atom": 113}]}, {"point": "saddle 1", "what": "Between the two ends of its descents, Ge6–Cl10 forms.", "unstable_mode_per_cm": "65i", "that_mode_mostly_changes": ["Ge6–Cl10"], "free_energy_at_25_C_kJ_per_mol": {"ωB97M-V": 18.3, "PBE0-D3(BJ)": 18.8, "r²SCAN-D4": 16.6, "LC-ωPBE-D3(BJ)": 23.4, "ωB97M-V in C-PCM": 14.2}, "energy_without_thermal_terms_by_ωB97M-V_kJ_per_mol": -52.9, "note": "By ωB97M-V, with the thermal terms, it lies under a neighbouring minimum, and so is no barrier from that side.", "centre": "Ge6", "centre's_charge": 1.71, "centre's_neighbours": [{"atoms": "Ge6–O5", "group": "O(Ge), which leaves", "length_ang": 1.783, "bond_order": 0.7, "charge": -0.93, "hydrogen_bonds_accepted": 0}, {"atoms": "Ge6–O7", "group": "OH", "length_ang": 1.799, "bond_order": 0.7, "charge": -0.82, "hydrogen_bonds_accepted": 1, "angle_from_the_leaving_atom": 96}, {"atoms": "Ge6–O8", "group": "OH", "length_ang": 1.776, "bond_order": 0.78, "charge": -0.86, "hydrogen_bonds_accepted": 0, "angle_from_the_leaving_atom": 100}, {"atoms": "Ge6–O9", "group": "OH", "length_ang": 1.79, "bond_order": 0.73, "charge": -0.84, "hydrogen_bonds_accepted": 1, "angle_from_the_leaving_atom": 102}, {"atoms": "Ge6–Cl10", "group": "Cl", "length_ang": 2.848, "bond_order": 0.23, "charge": -0.75, "hydrogen_bonds_accepted": 0, "angle_from_the_leaving_atom": 176}]}, {"point": "intermediate 1", "what": "an adduct", "molecules": "Ge₂H₆O₇Cl⁻ + H₃O⁺ + 2 H₂O", "free_energy_at_25_C_kJ_per_mol": {"ωB97M-V": 20.6, "PBE0-D3(BJ)": 21.3, "r²SCAN-D4": 15.4, "LC-ωPBE-D3(BJ)": 27.2, "ωB97M-V in C-PCM": 20.2}, "energy_without_thermal_terms_by_ωB97M-V_kJ_per_mol": -54.7, "centre": "Ge6", "centre's_charge": 1.62, "centre's_neighbours": [{"atoms": "Ge6–O5", "group": "O(Ge), which leaves", "length_ang": 1.872, "bond_order": 0.56, "charge": -0.92, "hydrogen_bonds_accepted": 1}, {"atoms": "Ge6–O7", "group": "OH", "length_ang": 1.809, "bond_order": 0.7, "charge": -0.83, "hydrogen_bonds_accepted": 1, "angle_from_the_leaving_atom": 92}, {"atoms": "Ge6–O8", "group": "OH", "length_ang": 1.793, "bond_order": 0.75, "charge": -0.87, "hydrogen_bonds_accepted": 0, "angle_from_the_leaving_atom": 90}, {"atoms": "Ge6–O9", "group": "OH", "length_ang": 1.807, "bond_order": 0.71, "charge": -0.84, "hydrogen_bonds_accepted": 1, "angle_from_the_leaving_atom": 92}, {"atoms": "Ge6–Cl10", "group": "Cl", "length_ang": 2.447, "bond_order": 0.51, "charge": -0.57, "hydrogen_bonds_accepted": 0, "angle_from_the_leaving_atom": 179}]}, {"point": "saddle 2", "what": "Between the two ends of its descents, H24 moves from O11 to O5.", "unstable_mode_per_cm": "517i", "that_mode_mostly_changes": ["O5–H24", "O11–H24"], "free_energy_at_25_C_kJ_per_mol": {"ωB97M-V": 12.5, "PBE0-D3(BJ)": 12.4, "r²SCAN-D4": 6.3, "LC-ωPBE-D3(BJ)": 15.5, "ωB97M-V in C-PCM": 3.6}, "energy_without_thermal_terms_by_ωB97M-V_kJ_per_mol": -47.9, "note": "By ωB97M-V, with the thermal terms, it lies under a neighbouring minimum, and so is no barrier from that side.", "centre": "Ge6", "centre's_charge": 1.62, "centre's_neighbours": [{"atoms": "Ge6–O5", "group": "O(Ge), which leaves", "length_ang": 1.92, "bond_order": 0.48, "charge": -0.85, "hydrogen_bonds_accepted": 1}, {"atoms": "Ge6–O7", "group": "OH", "length_ang": 1.805, "bond_order": 0.7, "charge": -0.83, "hydrogen_bonds_accepted": 1, "angle_from_the_leaving_atom": 89}, {"atoms": "Ge6–O8", "group": "OH", "length_ang": 1.8, "bond_order": 0.72, "charge": -0.85, "hydrogen_bonds_accepted": 1, "angle_from_the_leaving_atom": 88}, {"atoms": "Ge6–O9", "group": "OH", "length_ang": 1.792, "bond_order": 0.75, "charge": -0.87, "hydrogen_bonds_accepted": 0, "angle_from_the_leaving_atom": 88}, {"atoms": "Ge6–Cl10", "group": "Cl", "length_ang": 2.38, "bond_order": 0.58, "charge": -0.53, "hydrogen_bonds_accepted": 0, "angle_from_the_leaving_atom": 179}], "other_changing_bonds": [{"atoms": "O5–H24", "length_ang": 1.21, "bond_order": 0.41}, {"atoms": "O11–H24", "length_ang": 1.203, "bond_order": 0.42}]}, {"point": "intermediate 2", "what": "an adduct", "molecules": "Ge₂H₇O₇Cl + 3 H₂O", "free_energy_at_25_C_kJ_per_mol": {"ωB97M-V": 12.2, "PBE0-D3(BJ)": 18.0, "r²SCAN-D4": 12.6, "LC-ωPBE-D3(BJ)": 20.0, "ωB97M-V in C-PCM": 6.1}, "energy_without_thermal_terms_by_ωB97M-V_kJ_per_mol": -56.9, "centre": "Ge6", "centre's_charge": 1.61, "centre's_neighbours": [{"atoms": "Ge6–O5", "group": "OH(Ge), which leaves", "length_ang": 1.98, "bond_order": 0.41, "charge": -0.79, "hydrogen_bonds_accepted": 0}, {"atoms": "Ge6–O7", "group": "OH", "length_ang": 1.804, "bond_order": 0.71, "charge": -0.83, "hydrogen_bonds_accepted": 1, "angle_from_the_leaving_atom": 87}, {"atoms": "Ge6–O8", "group": "OH", "length_ang": 1.79, "bond_order": 0.75, "charge": -0.87, "hydrogen_bonds_accepted": 0, "angle_from_the_leaving_atom": 86}, {"atoms": "Ge6–O9", "group": "OH", "length_ang": 1.788, "bond_order": 0.75, "charge": -0.85, "hydrogen_bonds_accepted": 0, "angle_from_the_leaving_atom": 85}, {"atoms": "Ge6–Cl10", "group": "Cl", "length_ang": 2.338, "bond_order": 0.62, "charge": -0.5, "hydrogen_bonds_accepted": 0, "angle_from_the_leaving_atom": 179}]}, {"point": "saddle 3", "what": "Between the two ends of its descents, Ge6–O5 breaks.", "unstable_mode_per_cm": "79i", "that_mode_mostly_changes": ["O5–Ge6"], "free_energy_at_25_C_kJ_per_mol": {"ωB97M-V": 20.6, "PBE0-D3(BJ)": 26.3, "r²SCAN-D4": 24.2, "LC-ωPBE-D3(BJ)": 28.5, "ωB97M-V in C-PCM": 16.2}, "energy_without_thermal_terms_by_ωB97M-V_kJ_per_mol": -50.7, "centre": "Ge6", "centre's_charge": 1.6, "centre's_neighbours": [{"atoms": "Ge6–O5", "group": "OH(Ge), which leaves", "length_ang": 2.361, "bond_order": 0.2, "charge": -0.82, "hydrogen_bonds_accepted": 0}, {"atoms": "Ge6–O7", "group": "OH", "length_ang": 1.762, "bond_order": 0.81, "charge": -0.87, "hydrogen_bonds_accepted": 0, "angle_from_the_leaving_atom": 85}, {"atoms": "Ge6–O8", "group": "OH", "length_ang": 1.805, "bond_order": 0.7, "charge": -0.81, "hydrogen_bonds_accepted": 2, "angle_from_the_leaving_atom": 80}, {"atoms": "Ge6–O9", "group": "OH", "length_ang": 1.779, "bond_order": 0.78, "charge": -0.86, "hydrogen_bonds_accepted": 0, "angle_from_the_leaving_atom": 79}, {"atoms": "Ge6–Cl10", "group": "Cl", "length_ang": 2.227, "bond_order": 0.76, "charge": -0.42, "hydrogen_bonds_accepted": 0, "angle_from_the_leaving_atom": 174}]}, {"point": "the products' complex", "molecules": "GeH₄O₄ + GeH₃O₃Cl + 3 H₂O", "free_energy_at_25_C_kJ_per_mol": {"ωB97M-V": 8.0, "PBE0-D3(BJ)": 3.5, "r²SCAN-D4": 7.0, "LC-ωPBE-D3(BJ)": 10.6, "ωB97M-V in C-PCM": 7.7}, "energy_without_thermal_terms_by_ωB97M-V_kJ_per_mol": -62.0, "centre": "Ge6", "centre's_charge": 1.62, "centre's_neighbours": [{"atoms": "Ge6–O5", "group": "OH(Ge), which leaves", "length_ang": 3.697, "bond_order": 0, "charge": -0.85, "hydrogen_bonds_accepted": 1}, {"atoms": "Ge6–O7", "group": "OH", "length_ang": 1.764, "bond_order": 0.81, "charge": -0.88, "hydrogen_bonds_accepted": 0}, {"atoms": "Ge6–O8", "group": "OH", "length_ang": 1.778, "bond_order": 0.76, "charge": -0.84, "hydrogen_bonds_accepted": 1}, {"atoms": "Ge6–O9", "group": "OH", "length_ang": 1.765, "bond_order": 0.81, "charge": -0.88, "hydrogen_bonds_accepted": 0}, {"atoms": "Ge6–Cl10", "group": "Cl", "length_ang": 2.164, "bond_order": 0.86, "charge": -0.35, "hydrogen_bonds_accepted": 0}]}], "barrier": {"at_25_C_kJ_per_mol": {"ωB97M-V": 20.6, "PBE0-D3(BJ)": 26.8, "r²SCAN-D4": 24.4, "LC-ωPBE-D3(BJ)": 28.5, "ωB97M-V in C-PCM": 20.2}, "range_over_the_methods_kJ_per_mol": 8.3, "that_range_as_percent_of_ωB97M-V's_barrier": 40, "by_ωB97M-V_it_runs": "from the separate reactants to intermediate 1", "its_parts_by_ωB97M-V_kJ_per_mol": {"energy_in_a_vacuum": -142.1, "the_continuum": 87.4, "zero_point_energy": 16.3, "thermal_enthalpy": -1.9, "minus_T_times_entropy": 60.9}, "the_same_rise_by_the_structures'_B3LYP-D4_kJ_per_mol": 11.3}, "rates": [{"celsius": 25, "barrier_by_ωB97M-V_kJ_per_mol": 20.6, "log10_of_the_rate_per_second_with_1_mol_per_L_of_etchant_with_its_parts_together": {"ωB97M-V": 9.2, "PBE0-D3(BJ)": 8.1, "r²SCAN-D4": 8.5, "LC-ωPBE-D3(BJ)": 7.8, "ωB97M-V in C-PCM": 9.3}}, {"celsius": 80, "barrier_by_ωB97M-V_kJ_per_mol": 32.0, "log10_of_the_rate_per_second_with_1_mol_per_L_of_etchant_with_its_parts_together": {"ωB97M-V": 8.1, "PBE0-D3(BJ)": 7.3, "r²SCAN-D4": 7.6, "LC-ωPBE-D3(BJ)": 7.0, "ωB97M-V in C-PCM": 8.2}}], "net_reaction": {"about": "That bond's reaction with the neutral reagent, between separate molecules in the continuum with no explicit water, each at 1 mol/L but for water, which is pure. Against eight measured equilibria, ωB97M-V's net reactions are 28 kJ/mol (109%) too favourable for the four in which HF replaces a borate's OH, and 6 (47%) off on average for the rest.", "smiles": "Cl + [OH][Ge]([OH])([OH])[O][Ge]([OH])([OH])[OH] >> [OH][Ge]([OH])([OH])[Cl] + [OH][Ge]([OH])([OH])[OH]", "free_energy_at_25_C_kJ_per_mol": {"ωB97M-V": -33.8, "PBE0-D3(BJ)": -38.5, "r²SCAN-D4": -35.3, "LC-ωPBE-D3(BJ)": -31.8, "CCSD(T)": -31.5, "ωB97M-V in C-PCM": -25.5}, "energy_without_thermal_terms_by_ωB97M-V_kJ_per_mol": -27.5}, "starts_in_the_search": 11143, "series": ["Ge–OGe(OH)₃, with OH or F on the centre, in which what changes is the number of F groups on the centre", "Ge(OH)₃ bound to a bridge or a halogen, in which what changes is the group that leaves", "M(OH)₃–OM(OH)₃, in which what changes is the element M", "Ge(OH)₃–OGe(OH)₃ with each etchant"], "structures_ang": {"the separate cluster": ["O -1.713 0.677 0.645", "Ge -0.489 -0.357 1.429", "O 0.066 0.239 2.997", "O -1.063 -1.975 1.843", "O 0.837 -0.387 0.258", "Ge 0.955 0.186 -1.424", "O 2.352 1.255 -1.607", "O -0.570 0.955 -1.904", "O 1.410 -1.136 -2.508", "H -2.595 0.633 1.051", "H 0.411 1.146 2.950", "H -1.401 -2.460 1.071", "H 2.268 2.072 -1.087", "H -1.192 0.974 -1.143", "H 0.725 -1.821 -2.571"], "the reactants' complex": ["O 3.353 1.587 -0.512", "Ge 1.708 1.015 -0.811", "O 1.128 1.639 -2.359", "O 0.786 1.636 0.573", "O 1.729 -0.761 -0.853", "Ge 0.656 -2.048 -0.301", "O 1.178 -3.449 -1.243", "O -1.059 -1.626 -0.600", "O 0.818 -2.406 1.418", "Cl -1.690 0.407 -2.852", "O 0.095 -0.025 2.604", "O -2.113 -0.211 1.293", "O -1.864 1.916 -0.143", "H 4.002 1.220 -1.135", "H 0.242 1.261 -2.593", "H -0.146 1.855 0.325", "H 0.670 -4.250 -1.031", "H -1.204 -1.050 -1.400", "H -1.776 -0.854 0.574", "H 0.595 -1.614 1.966", "H 0.204 0.297 3.511", "H 0.504 0.643 1.997", "H -2.143 0.685 0.805", "H -1.329 -0.134 1.944", "H -1.915 1.561 -1.067", "H -2.429 2.704 -0.111"], "saddle 1": ["O -0.128 0.599 2.463", "Ge -1.422 -0.120 1.475", "O -1.397 -1.869 1.809", "O -2.918 0.689 1.976", "O -1.170 -0.098 -0.251", "Ge -0.585 0.996 -1.531", "O 0.436 -0.216 -2.383", "O -2.127 1.449 -2.288", "O 0.311 2.235 -0.601", "Cl 0.408 2.593 -3.670", "O 0.722 -3.125 0.566", "O 2.050 -1.280 -0.602", "O 2.166 0.768 0.894", "H -0.294 1.534 2.671", "H -1.531 -2.081 2.748", "H -3.655 0.526 1.364", "H 0.858 0.218 -3.148", "H -1.933 2.023 -3.051", "H 2.136 -0.469 0.048", "H 0.657 2.892 -1.235", "H 1.524 -2.024 -0.117", "H -0.032 -2.728 1.067", "H 1.471 -0.946 -1.357", "H 1.252 -3.601 1.224", "H 1.697 1.419 0.323", "H 1.504 0.616 1.605"], "intermediate 1": ["O -1.501 1.155 -2.284", "Ge 0.053 0.514 -1.679", "O 1.394 1.365 -2.463", "O 0.016 -1.190 -2.151", "O 0.124 0.711 0.081", "Ge 1.632 0.717 1.191", "O 1.758 -1.086 1.134", "O 0.663 1.501 2.481", "O 2.574 1.689 -0.006", "Cl 3.585 0.750 2.664", "O -1.872 -0.632 0.982", "O -3.523 -0.123 -0.890", "O -0.316 -2.562 0.261", "H -1.552 2.125 -2.251", "H 2.039 1.599 -1.754", "H -0.125 -1.781 -1.374", "H 2.481 -1.407 1.697", "H 1.206 1.621 3.276", "H -4.239 0.480 -0.635", "H 3.497 1.796 0.276", "H -1.446 -1.527 0.772", "H -2.608 -0.460 0.273", "H -2.919 0.405 -1.466", "H -1.113 0.011 0.730", "H 0.503 -2.164 0.656", "H -0.313 -3.507 0.478"], "saddle 2": ["O -1.759 0.892 -2.460", "Ge -0.121 0.905 -1.787", "O 0.693 2.398 -2.282", "O 0.710 -0.515 -2.414", "O -0.244 0.840 0.003", "Ge 1.183 1.006 1.277", "O 1.099 -0.776 1.558", "O 2.211 1.652 -0.052", "O 0.123 2.076 2.248", "Cl 2.971 1.215 2.834", "O -2.316 -0.063 0.846", "O -2.240 -2.438 -0.187", "O 0.465 -2.414 -0.499", "H -2.261 1.697 -2.250", "H 1.448 2.524 -1.671", "H 0.655 -1.275 -1.775", "H 1.760 -1.062 2.209", "H 3.119 1.826 0.243", "H -1.268 -2.527 -0.359", "H 0.565 2.338 3.071", "H -2.351 -1.010 0.472", "H -2.271 -0.141 1.814", "H -2.658 -2.446 -1.062", "H -1.282 0.403 0.445", "H 1.007 -3.218 -0.510", "H 0.761 -1.887 0.288"], "intermediate 2": ["O 0.406 2.410 -2.469", "Ge -0.053 0.870 -1.750", "O 1.226 -0.255 -2.184", "O -1.669 0.411 -2.293", "O -0.180 0.992 0.063", "Ge 1.250 1.075 1.430", "O 1.062 -0.710 1.612", "O 0.132 2.123 2.357", "O 2.262 1.747 0.118", "Cl 2.955 1.184 3.025", "O -2.370 0.035 0.947", "O -2.101 -1.925 -0.907", "O 0.575 -2.319 -0.524", "H -0.286 3.088 -2.384", "H 1.106 -1.101 -1.680", "H -1.939 -0.456 -1.896", "H 1.667 -1.058 2.286", "H 0.512 2.348 3.221", "H -1.169 -2.234 -0.783", "H 3.177 1.884 0.412", "H -2.419 -0.781 0.391", "H -2.260 -0.274 1.860", "H -2.628 -2.704 -1.141", "H -1.075 0.634 0.441", "H 1.037 -3.168 -0.456", "H 0.784 -1.818 0.305"], "saddle 3": ["O -0.308 2.345 -1.165", "Ge -1.568 1.355 -0.423", "O -2.954 1.603 -1.492", "O -2.005 1.814 1.233", "O -1.048 -0.356 -0.325", "Ge -0.250 -1.500 1.580", "O 0.820 -2.329 0.451", "O 0.173 0.195 2.031", "O -1.965 -1.969 1.615", "Cl 0.305 -2.524 3.477", "O 2.330 -0.742 -1.175", "O 0.045 -1.162 -2.593", "O 1.882 1.507 0.271", "H 0.558 2.168 -0.720", "H -3.758 1.162 -1.171", "H -1.351 1.403 1.837", "H 1.356 -1.726 -0.127", "H 0.472 0.248 2.955", "H -0.677 -0.693 -1.198", "H -2.397 -1.593 0.828", "H 3.257 -0.997 -1.288", "H 2.329 0.125 -0.697", "H 0.968 -0.991 -2.292", "H -0.119 -0.523 -3.303", "H 1.371 1.091 1.004", "H 2.535 2.089 0.687"], "the products' complex": ["O -0.098 -1.285 2.327", "Ge -1.268 -1.640 1.016", "O -0.517 -2.469 -0.349", "O -2.625 -2.628 1.590", "O -1.913 -0.040 0.645", "Ge 1.102 2.048 1.118", "O 1.504 2.707 -0.468", "O 1.749 0.398 1.258", "O -0.606 2.126 1.556", "Cl 2.120 3.358 2.507", "O -2.037 0.509 -1.936", "O 0.621 0.996 -2.389", "O 1.718 -1.081 -1.048", "H 0.281 -2.086 2.727", "H 0.323 -2.022 -0.636", "H -2.380 -3.558 1.731", "H 1.177 2.124 -1.206", "H 1.135 -0.198 1.764", "H -1.100 1.319 1.243", "H 0.932 1.142 -3.296", "H -2.534 1.325 -2.099", "H -1.100 0.723 -2.171", "H 1.083 0.182 -2.065", "H -1.999 0.142 -0.341", "H 1.880 -0.560 -0.224", "H 2.550 -1.533 -1.256"]}, "run_times": ["search by a learned potential (OrbMol-v2) plus a model of solvation (26 atoms): 849 s on 32 vCPUs (AMD EPYC).", "convergence of saddles, with the descents to their ends, by B3LYP-D4 in C-PCM water, in PySCF, 3 runs (26 atoms): 1,169 to 1,434 s each on 16 vCPUs (AMD EPYC).", "relaxation of the lowest candidates by B3LYP-D4 in C-PCM water, in PySCF, 4 runs (26 atoms): 451 to 743 s each on 16 vCPUs (AMD EPYC).", "vibrations by B3LYP-D4 in C-PCM water, in PySCF, 7 runs (26 atoms): 530 to 863 s each on 32 vCPUs (AMD EPYC, Intel Xeon).", "search by a learned potential (OrbMol-v2) plus a model of solvation, 2 runs (11 to 15 atoms): 124 to 130 s each on 16 vCPUs (AMD EPYC).", "relaxation of the lowest candidates by B3LYP-D4 in C-PCM water, in PySCF (15 atoms): 366 s on 8 vCPUs (Intel Xeon).", "vibrations by B3LYP-D4 in C-PCM water, in PySCF (15 atoms): 256 s on 16 vCPUs (AMD EPYC).", "relaxation of the lowest candidates by B3LYP-D4 in C-PCM water, in PySCF, 4 runs (2 to 11 atoms): 16 to 324 s each on 4 vCPUs (AMD EPYC, Intel Xeon).", "vibrations by B3LYP-D4 in C-PCM water, in PySCF, 4 runs (2 to 11 atoms): 7 to 170 s each on 4 vCPUs (AMD EPYC).", "search by a learned potential (OrbMol-v2) plus a model of solvation, 3 runs (2 to 9 atoms): 9 to 198 s each on 4 vCPUs (AMD EPYC, Intel Xeon).", "def2-TZVPD single points in PySCF, in four functionals in SMD water, and in ωB97M-V also in C-PCM and a vacuum, 7 runs (26 atoms): 604 to 875 s each on 8 vCPUs (AMD EPYC).", "def2-TZVPD single points in PySCF, in four functionals in SMD water, and in ωB97M-V also in C-PCM and a vacuum, 5 runs (2 to 15 atoms): 9 to 336 s each on 4 vCPUs (AMD EPYC)."]}